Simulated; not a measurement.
{"formula": "Na2YMoO4(PO4)", "space_group": "Ibca", "property": "effective masses", "method": {"name": "r²SCAN without spin–orbit coupling or phonons, as the bare bands' conductivity masses, averaged over each edge's carriers at 300 K", "program": "The DFT code and BoltzTraP2 26.3.1"}, "notes": ["A carrier's mass is the harmonic mean over directions.", "The distance to the next band is the least at one k-point, among the states within 0.1 eV of the edge.", "A density-of-states mass gives the effective density of states at 300 K, and can lie under the conductivity mass where a band isn't parabolic.", "Coordinates of k are in the reciprocal axes of the conventional cell.", "The remaining notes are on the crystal's structure and ground state.", "In a wide-gap oxide of Ti, V, Nb, Ta, Mo or W, the gap in r²SCAN is typically 0 to 15% below the measured edge of absorption, by our tests."], "caution": "Some of these results are doubtful; see the notes after them.", "structure": {"cell": {"a": 6.89, "b": 12.099, "c": 17.914}, "sites": [["Na", "16f", 0.0089, 0.0515, 0.154], ["Y", "8d", 0.25, 0.3212, 0], ["Mo", "8e", 0, 0.25, 0.3212], ["P", "8d", 0.25, 0.0684, 0], ["O", "16f", 0.0377, 0.1302, 0.7679], ["O", "16f", 0.075, 0.1474, 0.0075], ["O", "16f", 0.2088, 0.2276, 0.378], ["O", "16f", 0.2384, 0.0072, 0.5686]], "relaxed_in": "r²SCAN", "starting_structure": "a calculated one from the Materials Project"}, "values": {"electron_mass_mₑ": 4.7, "electron_masses_by_direction_mₑ": {"along a": 2.6, "along c": 4.2, "along b": 46}, "electron_density_of_states_mass_mₑ": 5.4, "effective_density_of_conduction_states_at_300_K_per_cm3": 3.2e+20, "conduction_bottom_at": "zone-boundary point k = (0, 0, 1)", "distance_to_the_next_conduction_band_eV": 0.0, "hole_mass_mₑ": 14, "hole_masses_by_direction_mₑ": {"along b": 9.8, "along a": 15, "along c": 19}, "hole_density_of_states_mass_mₑ": 12, "effective_density_of_valence_states_at_300_K_per_cm3": 1e+21, "valence_top_at": "zone-boundary point k = (0, 0, 1)", "distance_to_the_next_valence_band_eV": 0.0}, "ground_state": {"method": "r²SCAN", "program": "dft", "energy_above_hull_meV_per_atom": 22, "magnetic_order": "none"}, "notes_on_the_results": {"on_the_method": {"known_error": "We have no test on bands as narrow as its electrons' and holes', whose masses depend strongly on the functional, and whose real carriers often hop as small polarons."}}, "run_times": {"this_property": ["r²SCAN single point with band energies, 5 runs (52 atoms, 16 k-points): from 17 s (bands at 17 k-points) to 3.5 min (bands at 320 k-points) on 16 vCPUs (AMD EPYC), summing to 9.2 min.", "BoltzTraP2, band interpolation and Boltzmann transport (52 atoms, 28 bands, 222 irreducible k-points): 15 s on 4 vCPUs (AMD EPYC).", "Together these used 2.5 vCPU-hours."]}}